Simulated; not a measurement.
{"material": "amorphous Si₄₆N₃₄C₂₀ at 2.736 g/cm³", "nominal_atomic_percent": {"C": 20.0, "N": 34.0, "Si": 46.0}, "how_its_cells_were_made": "Learned potentials (NEPs) cooled 6 melts of about 100 atoms (starting temperature 4000 to 4600 K) at 8.7 to 160 K/ps, at the stated density. Of several coolings of each, the amorphous one of lowest energy was annealed by the learned potential PET-MAD. The amorphous ones were 6 from the NEP fitted to PBEsol. VASP, in r²SCAN+rVV10 without spin, then relaxed each glass's atoms at 0 K. Springs hindered gas molecules from forming while it was hot. The density is an input. So fast a quench leaves far more dangling bonds than a real film has, and the composition may really crystallise or unmix.", "cell": "Number 1 of 6. One cell's values scatter about the glass's.", "atoms_in_the_cell": {"C": 20, "N": 34, "Si": 46}, "structure": {"method": "A learned potential's quench, last relaxed in r²SCAN+rVV10 by our DFT code.", "cubic_cell_side_angstrom": 10.682, "positions_angstrom": {"C": [[3.67, 7.33, 5.84], [8.74, 0.25, 0.88], [9.0, 8.19, 9.96], [6.12, 5.07, 5.38], [0.74, 0.53, 0.45], [5.21, 6.42, 2.3], [10.08, 3.3, 0.84], [7.83, 0.08, 4.1], [3.37, 0.18, 10.22], [7.27, 8.54, 2.0], [5.84, 1.23, 0.93], [9.35, 9.06, 6.39], [3.21, 2.6, 1.58], [0.61, 10.64, 9.66], [2.92, 4.94, 3.98], [2.55, 5.42, 0.83], [2.24, 10.48, 2.75], [8.55, 4.89, 9.51], [2.2, 1.66, 7.54], [8.38, 5.89, 1.71]], "N": [[7.84, 2.33, 9.81], [8.18, 3.17, 3.54], [3.53, 4.17, 6.65], [8.62, 6.82, 4.62], [8.48, 4.08, 6.74], [6.2, 2.4, 5.7], [1.03, 10.34, 5.03], [4.48, 6.05, 8.39], [2.68, 7.52, 3.02], [0.73, 6.63, 4.98], [5.2, 3.2, 3.16], [4.92, 0.83, 7.96], [1.84, 8.48, 0.61], [9.8, 8.97, 2.85], [6.05, 4.16, 0.52], [4.47, 9.15, 1.46], [5.09, 8.46, 8.21], [10.27, 2.58, 8.33], [6.48, 9.96, 9.98], [4.34, 10.46, 5.25], [6.78, 10.45, 6.86], [0.24, 6.08, 0.14], [6.46, 6.96, 10.32], [6.51, 8.31, 5.34], [7.37, 6.77, 7.54], [0.12, 4.68, 2.93], [2.34, 7.85, 8.97], [9.86, 6.6, 7.33], [0.71, 3.78, 5.81], [2.83, 2.12, 4.68], [6.02, 3.89, 8.24], [9.6, 1.58, 5.75], [10.28, 1.14, 3.04], [3.61, 3.28, 9.4]], "Si": [[9.93, 3.04, 6.64], [7.3, 0.93, 0.01], [2.29, 2.91, 6.23], [8.3, 10.0, 2.52], [2.11, 9.45, 9.84], [5.29, 2.77, 1.48], [10.14, 1.46, 1.33], [8.91, 1.53, 4.15], [7.09, 6.71, 5.53], [5.82, 10.04, 8.26], [4.32, 4.34, 8.19], [0.68, 4.74, 1.22], [6.94, 3.8, 9.72], [8.99, 8.0, 7.97], [7.28, 8.46, 0.08], [1.77, 6.92, 10.53], [3.17, 3.81, 0.25], [2.72, 0.35, 4.57], [9.14, 4.22, 2.4], [3.65, 7.5, 7.81], [4.95, 10.45, 0.41], [7.66, 9.68, 5.57], [3.45, 3.15, 3.42], [3.47, 6.02, 2.45], [0.96, 4.89, 4.46], [5.48, 8.22, 2.56], [2.43, 0.88, 1.15], [4.89, 8.75, 4.86], [6.72, 3.76, 6.67], [2.3, 7.17, 4.64], [8.64, 5.46, 7.79], [9.2, 6.28, 10.66], [5.92, 6.98, 8.68], [9.95, 7.3, 5.7], [2.8, 8.91, 1.99], [5.52, 0.84, 6.26], [0.6, 1.1, 8.16], [9.39, 3.19, 9.72], [8.65, 7.46, 2.88], [10.45, 0.04, 6.27], [4.16, 5.34, 5.47], [6.5, 3.42, 4.24], [9.97, 9.83, 10.67], [3.5, 1.45, 8.75], [0.41, 10.27, 3.35], [6.42, 5.83, 1.12]]}}, "density": {"method": "It's an input.", "g_per_cm3": 2.74}, "pressure": {"method": "The static pressure at that density, in r²SCAN+rVV10 by our DFT code.", "known_error": "It was within 1.5 GPa of VASP's in 19 films. It depends on the quench, and isn't a prediction of a deposited film's stress.", "caution": "Some of these results are doubtful; see the notes after them.", "gpa": -12.3, "notes_on_the_results": {"caution": ["At this density the quenched network is strongly stretched, so the values below aren't those of a film that is free of stress."]}}, "thermal_conductivity": {"method": "Calculated by the harmonic theory of Allen and Feldman, in r²SCAN+rVV10 without spin, by our plane-wave PAW DFT code. That relaxed the cell's atoms again at its volume, to 0.003 eV/Å, and found its force constants by perturbation theory, at 500 eV and the k-point (¼, ¼, ¼). They were interpolated to 4×4×4 wavevectors, with the long-ranged forces of the Born charges. A mode's diffusivity sums its couplings to the others by the heat flux, and we gave that sum's delta function a Gaussian's standard deviation of 1.7 meV, which is four spacings of the lower half of the modes. The modes have Bose–Einstein statistics, and the structure is frozen at every temperature. Anharmonicity, the long free paths of sound waves, any electrons' heat and a film's interfaces are left out.", "known_error": "It failed its check, and can read far too low. For 17 films of silicon nitride, silicon and carbon at room temperature, it gave a median 0.7 of the measured value, and 0.4 to 1.0 for eight in ten. It told them apart no better than one constant does. Hydrogenated silicon came out at a third of the measured value, and a bulk diamond-like carbon at under a tenth. Three carbon films read 0.8 to 1.5 at room temperature, and 0.4 to 0.9 at 100 K.", "cautions": ["Some of these results are doubtful; see the notes after them."], "at_300_k_w_per_m_k": 1.42, "along_x_y_and_z_at_300_k_w_per_m_k": [1.33, 1.47, 1.46], "by_temperature_w_per_m_k": {"100 K": 0.555, "150 K": 0.88, "200 K": 1.12, "250 K": 1.3, "300 K": 1.42, "400 K": 1.59, "500 K": 1.68, "600 K": 1.74}, "notes_on_the_results": {"cautions": ["In this cell, halving or doubling the Gaussian changes the value at 300 K by 14%.", "In this cell, halving or doubling the Gaussian changes the value at 100 K by 30%."]}}, "dielectric_response": {"method": "Perturbation theory in r²SCAN+rVV10 by our DFT code, on a shifted 2×2×2 mesh, with the ions' part from the harmonic modes at Γ. One soft mode can dominate that part in a cell.", "known_error": "These weren't checked against measurements, and defect levels in a quenched cell's gap can inflate them. In 16 cells the electronic constant was a median 7% above that of a method in VASP, and the static one 11%.", "electronic_dielectric_constant": 5.53, "static_dielectric_constant": 10.9, "mean_born_charges_e": {"C": -2.4, "N": -2.71, "Si": 3.05}}, "run_times": ["r²SCAN+rVV10 relaxation, perturbation theory with a field and Allen–Feldman sums in our DFT code (100 atoms): 573 s on 16 vCPUs (AMD EPYC)."]}